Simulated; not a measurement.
{"reaction": "[MoO₃(H₂SiO₄)]²⁻ + H₄SiO₄ + H₂O ⇌ [MoO₃(H₃SiO₄)₂(H₂O)]²⁻", "what": "Exchange of hydroxide, oxide or water for H₄SiO₄, to give Mo(VI) with 2 × silicate, at a net charge of −2", "ligand": {"name": "silicate", "as_a_neutral_molecule": "H₄SiO₄", "SMILES_without_its_movable_protons,_and_with_its_donors_numbered": "[O-:1][Si]([O-:2])([O-:3])[O-:4]"}, "about": "An equilibrium in water at 25 °C and infinite dilution, of the sort that decides what wet etches, cleans and polishes dissolve and keep in solution. A complex here has one central atom, and is given in its lowest form found, with whatever number of bound waters that has. Ions and ligands are crossed to fill series, so many of these species would really precipitate, polymerise or react further, or form too slowly to be seen, and none of that is considered.", "series": ["Exchange of hydroxide, oxide or water for H₄SiO₄, to give M(VI) with 2 × silicate, at a net charge of −2", "Exchange of hydroxide, oxide or water for L, with a charge of 0, to give Mo(VI) with 2 × L, at a net charge of −2", "Exchange of hydroxide, oxide or water for H₄SiO₄, to give Mo(VI) with n × silicate, at a net charge of −2", "Exchange of hydroxide, oxide or water for H₄SiO₄, to give Mo(VI) with 2 × silicate, at a net charge of q"], "method": {"solvent": "There are two models of the water, both inside a continuum. The fuller one gives each solute 12 explicit outer waters, beyond any that are bound to its centre. The other has no outer waters. The continuum has no hydrogen bonds, and hydrates small or highly charged ions too weakly, so without outer waters a reaction that neutralises charge is often too favourable by many powers of ten.", "structures": "The learned potential OrbMol-v2, with a cheap continuum and corrections from DFT, searched the number of bound waters, the donors, the protons' places, the shape and the conformation. The lowest forms were then relaxed in B3LYP-D4 by PySCF, in C-PCM water with SMD's radii, with def2-SVP on H to F, def2-TZVP on heavier atoms (less the main groups' f functions), and diffuse functions on N, chalcogens and halogens. They were ranked by their free energy in ωB97M-V, the main method, less 8 kJ/mol for each bound water, which is our estimate of its gain from outer waters. The lowest was given outer waters, as were any close second and any likely form with one or two more bound waters, which may last only among outer ones. The lowest of those was then taken, by that method and the potential's vibrations, or by DFT's own where those were in doubt. It's used in every method. The model with no outer waters uses the form from which that cluster was begun, which needn't be its own lowest. Except under its clusters, a species is described below as it is with no outer waters.", "outer_waters": "The learned potential searched about 250 arrangements of the outer waters on that form, and B3LYP-D4 relaxed the whole of the likeliest cluster in which the solute keeps its protons and ligands. Its vibrations are from one-sided differences of DFT's forces, less the potential's estimate of their anharmonic error. A solute X has the chemical potential of X(H₂O)₁₂, less that of (H₂O)₁₂ at a twelfth of the liquid's concentration. One minimum so stands for the liquid's many arrangements. Bound waters may come off as it relaxes, which leaves more than 12 outer ones, and those further ones are subtracted at water's own chemical potential. The solute's conformation isn't searched again among the waters, so it may keep an inner hydrogen bond that they would really open. A free ligand, or an ion with only water's ligands, usually has the mean of two or three independent searches. Any CCSD(T) value with outer waters is ωB97M-V's, plus what CCSD(T) changes in the reaction without them, in which each proton is for this counted as H₃O⁺ less H₂O. There is none if a species has another form among the waters.", "free_energies": "All methods share the terms for nuclear motion: a rigid rotor with B3LYP-D4's unscaled harmonic vibrations, from differences of its forces, with Grimme's free-rotor entropy for modes under about 100 cm⁻¹. Small imaginary wavenumbers, which waters' nearly free turns often give, count as real. The terms include the spin's multiplicity and the symmetry number, which for a complex and its clusters is that of its donors on the nearest ideal polyhedron, halved if it's chiral and its ligand isn't. A linear complex has the whole molecule's, if that is larger. Other forms, conformers and orbital degeneracy aren't counted. Solutes are at 1 mol/L, and water is the pure liquid.", "stand_ins": "So it searched again, with a closed-shell element standing in for the centre, for the forms and outer waters of [MoO₃(H₂SiO₄)]²⁻, and for the forms and outer waters of [MoO₃(H₃SiO₄)₂(H₂O)]²⁻. DFT relaxed both results with the real element, and the second was taken if it was clearly lower or a new form.", "energies": "Final energies are single points by PySCF, in the def2-TZVPD basis with density fitting, in SMD's continuum of water at 25 °C, with SMD18's radii for Br and I and at least 2 Å for each metal. Elements past Kr have def2's scalar-relativistic core potentials, and there is no other relativity, no spin–orbit coupling and no counterpoise correction. The second continuum is C-PCM, with 1.2 times the van der Waals radii (1.32 Å for H, and at least 2.4 Å for metals) and no surface tensions. The values in a vacuum are on the same structures. There most ions with two or more negative charges don't bind their last electrons, which only the basis holds in.", "water": "With outer waters, a water molecule's chemical potential is the step from (H₂O)₁₂ to (H₂O)₁₃, by the means of about 16 searches of each. Without them, it's that of one molecule in the continuum, at 55.34 mol/L.", "properties": "Charges, spins and Wiberg's bond orders are of ωB97M-V's orbitals in SMD, in intrinsic atomic orbitals that are built on the free atoms' Hartree–Fock orbitals. The frontier levels are that calculation's too, where the lowest empty one is often a diffuse state, and the dipole is about the centre of mass.", "tests": "Of 464 species that were searched again with twice the starts, 13 came out over 14 kJ/mol lower with outer waters, which is 2.5 powers of ten in a constant, and 13 as much higher. The largest fall was 25 kJ/mol. Of 925 searches of outer waters on ions that had several, 1 ended over 25 kJ/mol above their middle one, or the lower of two. Such a stray is left out, but wouldn't be noticed in a complex with a ligand, which nearly always has only one. In 189 reactions with no outer waters, ωB97M-V/def2-QZVPPD was 2.9 kJ/mol from the main method on average (4.2% of their free energies' mean size). In 189 reactions with no outer waters, ωB97M-V by Psi4 was 0.9 kJ/mol from the main method on average (1.3% of their free energies' mean size).", "runs": "The runs below include those on rival forms, whose warnings needn't apply to the forms that are used."}, "results": [{"model": "with 12 outer waters", "equation": "[MoO₃(H₂SiO₄)]²⁻ + H₄SiO₄ + H₂O ⇌ [MoO₃(H₃SiO₄)₂(H₂O)]²⁻", "known_error": "We found too few measured constants of this sort to check it. As a rough guide, this is the check of our binding constants. Against 553 binding constants that were measured, or follow from measured constants, ωB97M-V's values with 12 outer waters were 2.5 powers of ten off on average (50% of their mean size), with a mean error of +1.8.", "scatter": "Independent searches of one solute's outer waters scatter by about 6 kJ/mol, which here is a standard deviation of about 1.5 in the value.", "log₁₀ K of exchange": {"ωB97M-V": -1.2, "PBE0-D3(BJ)": -3.5, "r²SCAN-D4": -1.2}, "agreement": "The 3 methods agree in sign, and span 2.3, or 192% of ωB97M-V's value. They share the structures and the model of the water, whose errors aren't in that spread."}, {"model": "with no outer waters", "equation": "[MoO₃(H₂SiO₄)]²⁻ + H₄SiO₄ + H₂O ⇌ [MoO₃(H₃SiO₄)₂(H₂O)]²⁻", "known_error": "We found too few measured constants of this sort to check it. As a rough guide, this is the check of our binding constants. Against 553 binding constants that were measured, or follow from measured constants, ωB97M-V's values with no outer waters were 9.3 powers of ten off on average (185% of their mean size), with a mean error of +9.3.", "log₁₀ K of exchange": {"ωB97M-V": -2.4, "PBE0-D3(BJ)": -3.0, "r²SCAN-D4": -0.2, "LC-ωPBE-D3(BJ)": -2.9}, "agreement": "The 4 methods agree in sign, and span 2.8, or 117% of ωB97M-V's value. They share the structures and the model of the water, whose errors aren't in that spread.", "in_another_continuum": {"ωB97M-V in C-PCM": 1.0}}], "free_energy's_parts_kJ_per_mol": {"ωB97M-V energy in a vacuum": -198.2, "ωB97M-V SMD solvation": 110.5, "B3LYP-D4 nuclear motion, with spin and symmetry": 101.2, "total with no outer waters": 13.5, "ωB97M-V change to the model with outer waters": -6.7, "total with 12 outer waters": 6.8}, "species": [{"species": "[MoO₃(H₂SiO₄)]²⁻", "spin": "singlet", "coordination_number": 4, "shape": "tetrahedral", "bonds_to_the_centre": [{"donor": "O of H₂SiO₄", "B3LYP-D4_lengths_Å": [1.882], "ωB97M-V_bond_orders": [0.74]}, {"donor": "O", "B3LYP-D4_lengths_Å": [1.74, 1.741, 1.741], "ωB97M-V_bond_orders": [1.47, 1.47, 1.47]}], "ωB97M-V_charges_e": {"Mo": 1.87, "H₂SiO₄": -1.42, "O, on average": -0.82}, "the_ligands'_movable_protons_are_on": {"O": 2}, "most_positive_proton": {"on": "O", "ωB97M-V_charge_e": 0.409, "B3LYP-D4_bond_length_Å": 0.968}, "ωB97M-V_levels_eV": {"highest filled": -9.618, "lowest empty": 0.773}, "ωB97M-V_dipole_D": 3.72, "ωB97M-V_SMD_solvation_energy_kJ_per_mol": -842.0, "B3LYP-D4_zero_point_energy_kJ_per_mol": 115.5, "symmetry_number": 3, "searched": {"relaxations by the learned potential": 1320, "constitutions ranked by DFT": 115, "forms that DFT began to relax": 33}, "other_forms": [{"form": "[MoO₃(H₃SiO₄)(OH)]²⁻", "spin": "singlet", "shape": "trigonal bipyramidal", "donors": {"O of H₃SiO₄": 1, "O": 3, "OH": 1}, "the_ligands'_movable_protons_are_on": {"O": 3}, "free_energy_above_it_with_no_outer_waters_kJ_per_mol": {"ωB97M-V": 12.1, "PBE0-D3(BJ)": 12.9, "r²SCAN-D4": 3.4, "LC-ωPBE-D3(BJ)": 14.8}}], "forms_compared_with_outer_waters": {"about": "Each is from its own search, and as DFT left it. Their free energies are by ωB97M-V and the learned potential's vibrations, and are unsure by about 10 kJ/mol. ", "forms": [{"form": "[MoO₃(H₂SiO₄)]²⁻", "spin": "singlet", "shape": "tetrahedral", "donors": {"O of H₂SiO₄": 1, "O": 3}, "the_ligands'_movable_protons_are_on": {"O": 2}, "free_energy_kJ_per_mol": 0}, {"form": "[MoO₃(H₃SiO₄)(OH)]²⁻", "spin": "singlet", "shape": "trigonal bipyramidal", "donors": {"O of H₃SiO₄": 1, "O": 3, "OH": 1}, "the_ligands'_movable_protons_are_on": {"O": 3}, "free_energy_kJ_per_mol": 22}]}, "its_clusters_with_outer_waters": [{"hydrogen_bonds_given_to_the_outer_waters": 2, "hydrogen_bonds_taken_from_them": 7, "ωB97M-V_charge_on_them_e": -0.41, "B3LYP-D4_bonds_to_the_centre_Å": {"O of H₂SiO₄": [1.877], "O": [1.73, 1.741, 1.753]}, "ωB97M-V_chemical_potential_less_that_with_no_outer_waters_kJ_per_mol": -24.5}]}, {"species": "H₄SiO₄", "spin": "singlet", "the_ligands'_movable_protons_are_on": {"O": 4}, "most_positive_proton": {"on": "O", "ωB97M-V_charge_e": 0.428, "B3LYP-D4_bond_length_Å": 0.969}, "ωB97M-V_most_negative_donor's_charge_e": -0.92, "ωB97M-V_levels_eV": {"highest filled": -11.719, "lowest empty": 0.585}, "ωB97M-V_dipole_D": 0.04, "ωB97M-V_SMD_solvation_energy_kJ_per_mol": -61.8, "B3LYP-D4_zero_point_energy_kJ_per_mol": 146.7, "symmetry_number": 2, "searched": {"relaxations by the learned potential": 176, "constitutions ranked by DFT": 1, "forms that DFT began to relax": 5}, "its_clusters_with_outer_waters": [{"hydrogen_bonds_given_to_the_outer_waters": 4, "hydrogen_bonds_taken_from_them": 5, "ωB97M-V_charge_on_them_e": 0.13, "ωB97M-V_chemical_potential_less_that_with_no_outer_waters_kJ_per_mol": 3.9}, {"hydrogen_bonds_given_to_the_outer_waters": 4, "hydrogen_bonds_taken_from_them": 5, "ωB97M-V_charge_on_them_e": 0.13, "ωB97M-V_chemical_potential_less_that_with_no_outer_waters_kJ_per_mol": 3.7}, {"hydrogen_bonds_given_to_the_outer_waters": 4, "hydrogen_bonds_taken_from_them": 5, "ωB97M-V_charge_on_them_e": 0.12, "ωB97M-V_chemical_potential_less_that_with_no_outer_waters_kJ_per_mol": 6.5}]}, {"species": "[MoO₃(H₃SiO₄)₂(H₂O)]²⁻", "spin": "singlet", "coordination_number": 6, "shape": "distorted octahedral", "opposite_each_other": ["H₂O and O", "O and O of H₃SiO₄", "O and O of H₃SiO₄"], "bonds_to_the_centre": [{"donor": "O of H₃SiO₄", "B3LYP-D4_lengths_Å": [2.096, 2.246], "ωB97M-V_bond_orders": [0.41, 0.27]}, {"donor": "O", "B3LYP-D4_lengths_Å": [1.744, 1.745, 1.77], "ωB97M-V_bond_orders": [1.52, 1.49, 1.38]}, {"donor": "H₂O", "B3LYP-D4_lengths_Å": [2.448], "ωB97M-V_bond_orders": [0.15]}], "ωB97M-V_charges_e": {"Mo": 1.82, "H₃SiO₄, on average": -0.76, "H₂O": 0.04, "O, on average": -0.79}, "the_ligands'_movable_protons_are_on": {"O": 6}, "most_positive_proton": {"on": "O", "ωB97M-V_charge_e": 0.421, "B3LYP-D4_bond_length_Å": 0.969}, "ωB97M-V_levels_eV": {"highest filled": -9.724, "lowest empty": 0.661}, "ωB97M-V_dipole_D": 12.65, "ωB97M-V_SMD_solvation_energy_kJ_per_mol": -824.2, "B3LYP-D4_zero_point_energy_kJ_per_mol": 341.4, "symmetry_number": 1, "searched": {"relaxations by the learned potential": 616, "constitutions ranked by DFT": 58, "forms that DFT began to relax": 18}, "other_forms": [{"form": "[MoO₃(H₃SiO₄)₂]²⁻", "spin": "singlet", "shape": "trigonal bipyramidal", "donors": {"O of H₃SiO₄": 2, "O": 3}, "the_ligands'_movable_protons_are_on": {"O": 6}, "free_energy_above_it_with_no_outer_waters_kJ_per_mol": {"ωB97M-V": -5.1, "PBE0-D3(BJ)": -7.8, "r²SCAN-D4": -0.5, "LC-ωPBE-D3(BJ)": -7.4}}, {"form": "[MoO₂(H₃SiO₄)₂(OH)₂]²⁻", "spin": "singlet", "shape": "octahedral", "donors": {"O of H₃SiO₄": 2, "O": 2, "OH": 2}, "the_ligands'_movable_protons_are_on": {"O": 6}, "free_energy_above_it_with_no_outer_waters_kJ_per_mol": {"ωB97M-V": 10.1, "PBE0-D3(BJ)": 11.2, "r²SCAN-D4": 9.3, "LC-ωPBE-D3(BJ)": 8.2}}], "B3LYP-D4_harmonic_wavenumbers_cm⁻¹": "35 37 67 82 102 117 122 147 162 172 178 190 205 216 235 241 249 279 300 313 317 331 340 343 360 379 384 394 397 417 446 462 478 538 657 752 763 774 792 799 811 820 829 834 878 888 892 900 910 965 999 1004 1102 1230 1600 3110 3395 3458 3657 3774 3807 3818 3819", "B3LYP-D4_atoms_Å": "Mo 0.000 0.000 0.000; O -0.925 -0.364 -2.014; Si -1.432 -1.770 -2.566; O -0.048 -2.632 -2.932; O -2.344 -2.604 -1.479; O -2.403 -1.701 -3.895; O 1.121 1.251 -1.254; Si 0.552 2.443 -2.169; O -0.292 3.529 -1.245; O 1.698 3.403 -2.863; O -0.389 1.808 -3.364; O 1.637 -1.448 -1.103; O -1.169 1.237 0.384; O -0.782 -1.529 0.427; O 1.220 0.136 1.239; H -0.766 3.076 -0.521; H -1.972 -2.403 -0.584; H -2.017 -1.387 -4.726; H -0.703 0.917 -3.025; H -0.126 -3.577 -3.127; H 2.188 3.036 -3.613; H 1.185 -1.978 -1.800; H 2.166 -0.795 -1.590", "forms_compared_with_outer_waters": {"about": "Each is from its own search, and as DFT left it. Their free energies are by ωB97M-V and the learned potential's vibrations, and are unsure by about 10 kJ/mol. ", "forms": [{"form": "[MoO₃(H₃SiO₄)₂(H₂O)]²⁻", "spin": "singlet", "shape": "octahedral", "donors": {"O of H₃SiO₄": 2, "H₂O": 1, "O": 3}, "the_ligands'_movable_protons_are_on": {"O": 6}, "free_energy_kJ_per_mol": 0}, {"form": "[MoO₃(H₃SiO₄)₂]²⁻", "spin": "singlet", "shape": "trigonal bipyramidal", "donors": {"O of H₃SiO₄": 2, "O": 3}, "the_ligands'_movable_protons_are_on": {"O": 6}, "free_energy_kJ_per_mol": 29}]}, "its_clusters_with_outer_waters": [{"hydrogen_bonds_given_to_the_outer_waters": 4, "hydrogen_bonds_taken_from_them": 8, "ωB97M-V_charge_on_them_e": -0.14, "B3LYP-D4_bonds_to_the_centre_Å": {"O of H₃SiO₄": [2.034, 2.202], "O": [1.738, 1.763, 1.778], "H₂O": [2.492]}, "ωB97M-V_chemical_potential_less_that_with_no_outer_waters_kJ_per_mol": -17.5}], "the_first_cluster's_B3LYP-D4_atoms_Å": "Mo 0.000 0.000 0.000; O -1.413 -0.486 -1.618; Si -1.585 -1.919 -2.313; O -0.260 -2.140 -3.272; O -1.728 -3.128 -1.194; O -2.963 -2.089 -3.201; O -0.043 1.739 -1.056; Si -1.026 2.695 -1.882; O -1.989 3.591 -0.886; O -0.206 3.844 -2.733; O -1.930 1.777 -2.906; O 1.497 -0.582 -1.906; O -1.241 0.418 1.143; O 0.125 -1.763 0.201; O 1.498 0.564 0.741; H -1.897 3.415 0.094; H -1.112 -2.910 -0.454; H -3.010 -1.637 -4.056; H -1.863 0.838 -2.566; H -0.010 -3.044 -3.609; H 0.329 3.544 -3.518; H 0.981 -1.161 -2.517; H 1.867 0.147 -2.458; O 2.857 1.393 -3.217; H 3.101 1.746 -2.314; H 3.673 1.023 -3.587; O 1.712 4.549 -0.803; H 1.066 4.430 -1.538; H 2.067 5.445 -0.898; O 1.301 2.972 -4.770; H 1.827 3.685 -5.162; H 1.947 2.423 -4.256; O 1.996 -3.693 -0.048; H 1.275 -3.017 0.047; H 2.740 -3.169 -0.421; O 3.793 -1.865 -1.146; H 2.988 -1.378 -1.453; H 4.233 -2.155 -1.959; O 3.272 2.219 -0.716; H 2.788 3.074 -0.726; H 2.690 1.611 -0.205; O 0.510 -4.547 -4.141; H 1.262 -4.452 -4.743; H 0.878 -4.978 -3.328; O 1.293 -5.622 -1.771; H 1.948 -6.332 -1.695; H 1.577 -4.912 -1.127; O -1.624 3.064 1.713; H -1.614 2.083 1.613; H -0.659 3.270 1.782; O -1.505 -5.884 -1.551; H -0.527 -5.932 -1.606; H -1.668 -4.921 -1.448; O -1.689 6.345 -1.014; H -1.788 5.365 -0.994; H -1.024 6.502 -1.700; O 1.134 3.289 1.678; H 1.279 2.354 1.418; H 1.306 3.794 0.856"}], "run_times": ["a search by a learned potential (OrbMol-v2, with a cheap continuum), with single points by B3LYP-D4 in C-PCM water in PySCF (20 atoms): 152 s on 16 vCPUs (Intel Xeon).", "relaxation of the likeliest forms by B3LYP-D4 in C-PCM water, in PySCF, 6 runs (11 to 20 atoms): 120 to 1,084 s each on 8 vCPUs (AMD EPYC).", "a search by a learned potential (OrbMol-v2, with a cheap continuum), with single points and forces by B3LYP-D4 in C-PCM water in PySCF, 3 runs (20 to 26 atoms): 290 to 1,079 s each on 16 vCPUs (AMD EPYC, Intel Xeon).", "a search by a learned potential (OrbMol-v2, with a cheap continuum and a closed-shell stand-in for the centre), with single points by B3LYP-D4 in C-PCM water in PySCF (20 atoms): 170 s on 16 vCPUs (AMD EPYC).", "a search by a learned potential (OrbMol-v2, with a cheap continuum and a closed-shell stand-in for the centre), with single points and forces by B3LYP-D4 in C-PCM water in PySCF, 3 runs (20 to 26 atoms): 226 to 725 s each on 16 vCPUs (AMD EPYC, Intel Xeon).", "a search by a learned potential (OrbMol-v2, with a cheap continuum), with single points by B3LYP-D4 in C-PCM water in PySCF, 2 runs (3 to 9 atoms): 18 to 60 s each on 8 vCPUs (AMD EPYC).", "relaxation of the likeliest forms by B3LYP-D4 in C-PCM water, in PySCF, 2 runs (3 to 9 atoms): 17 to 154 s each on 4 vCPUs (AMD EPYC).", "vibrations by B3LYP-D4 in C-PCM water, in PySCF, 2 runs (3 to 9 atoms): 5 to 172 s each on 4 vCPUs (AMD EPYC).", "def2-TZVPD single points in PySCF, in four functionals in SMD water, and in ωB97M-V also in C-PCM and a vacuum, 12 runs (3 to 14 atoms): 11 to 777 s each on 4 vCPUs (AMD EPYC, Intel Xeon).", "vibrations by B3LYP-D4 in C-PCM water, in PySCF, 5 runs (11 to 23 atoms): 145 to 1,977 s each on 16 vCPUs (AMD EPYC, Intel Xeon).", "a search for forms with more bound waters by a learned potential (OrbMol-v2, with a cheap continuum), with single points by B3LYP-D4 in C-PCM water in PySCF, 2 runs (20 to 26 atoms): 82 to 106 s each on 8 vCPUs (Intel Xeon).", "a search of outer waters by a learned potential (OrbMol-v2, with a cheap continuum), 7 runs (45 to 59 atoms): 441 to 1,576 s each on 32 vCPUs (AMD EPYC, Intel Xeon).", "relaxation with outer waters by B3LYP-D4 in C-PCM water, in PySCF, 7 runs (45 to 50 atoms): 342 to 1,512 s each on 16 vCPUs (AMD EPYC).", "a search of outer waters by a learned potential (OrbMol-v2, with a cheap continuum), with a closed-shell stand-in for the centre, 4 runs (47 to 59 atoms): 938 to 1,199 s each on 32 vCPUs (AMD EPYC, Intel Xeon).", "def2-TZVPD single points in PySCF, in three functionals in SMD water, 4 runs (45 to 47 atoms): 561 to 1,115 s each on 16 vCPUs (AMD EPYC, Intel Xeon).", "def2-TZVPD single points in PySCF, in three functionals in SMD water, 3 runs (50 to 59 atoms): 745 to 1,648 s each on 32 vCPUs (AMD EPYC, Intel Xeon).", "vibrations with outer waters by B3LYP-D4 in C-PCM water, in PySCF, 9 runs (45 to 59 atoms): 1,294 to 3,490 s each on 32 vCPUs (AMD EPYC, Intel Xeon).", "relaxation of the likeliest forms by B3LYP-D4 in C-PCM water, in PySCF, 2 runs (23 to 26 atoms): 672 to 892 s each on 16 vCPUs (AMD EPYC).", "def2-TZVPD single points in PySCF, in four functionals in SMD water, and in ωB97M-V also in C-PCM and a vacuum, 6 runs (20 to 23 atoms): 697 to 961 s each on 8 vCPUs (AMD EPYC, Intel Xeon).", "relaxation with outer waters by B3LYP-D4 in C-PCM water, in PySCF, 4 runs (56 to 59 atoms): 1,698 to 2,691 s each on 32 vCPUs (AMD EPYC, Intel Xeon)."]}